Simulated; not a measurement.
{"formula": "CsNa2Cd2Cl7", "space_group": "I4/mmm", "property": "electric field gradients and quadrupole couplings", "method": {"name": "r²SCAN+rVV10", "program": "dft", "known_error": "In our tests on 74 crystals, 83 quadrupole couplings of various elements lay typically 10% from the measured ones, and within 25% four times in five, though small ones can be far off."}, "notes": ["The gradients are for atoms at rest. Vzz is the tensor's principal value of largest size. A coupling is the size of eQVzz/h, for the isotope's tabulated quadrupole moment Q (Stone, IAEA, INDC(NDS)-0833, 2021). A site's number counts its element's sites in the structure's order.", "The remaining notes are on the crystal's structure and ground state.", "The gap of a halide in r²SCAN+rVV10 is typically 25 to 35% too narrow, by our tests."], "values": {"sites": {"Cs": {"Vzz_1e21_V_per_m2": -1.77, "asymmetry": 0.0, "isotope": "133Cs", "quadrupole_coupling_size_MHz": 0.147, "highest_NQR_line_MHz": 0.031}, "Na": {"Vzz_1e21_V_per_m2": 0.185, "asymmetry": 0.0, "isotope": "23Na", "quadrupole_coupling_size_MHz": 0.464, "highest_NQR_line_MHz": 0.232}, "Cd": {"Vzz_1e21_V_per_m2": -4.22, "asymmetry": 0.0}, "Cl1": {"Vzz_1e21_V_per_m2": 13.9, "asymmetry": 0.0, "Vzz_axis": "along c (towards a neighbouring Cd)", "isotope": "35Cl", "quadrupole_coupling_size_MHz": 27.5, "highest_NQR_line_MHz": 13.7}, "Cl2": {"Vzz_1e21_V_per_m2": 5.89, "asymmetry": 0.0, "Vzz_axis": "along c (towards a neighbouring Cd)", "isotope": "35Cl", "quadrupole_coupling_size_MHz": 11.6, "highest_NQR_line_MHz": 5.82}, "Cl3": {"Vzz_1e21_V_per_m2": 12.0, "asymmetry": 0.24, "Vzz_axis": "at right angles to c (towards a neighbouring Cd)", "isotope": "35Cl", "quadrupole_coupling_size_MHz": 23.7, "highest_NQR_line_MHz": 11.9}}}, "structure": {"cell": {"a": 5.35, "c": 21.428}, "sites": [["Cs", "2a", 0, 0, 0], ["Na", "4d", 0, 0.5, 0.25], ["Cd", "4e", 0, 0, 0.3806], ["Cl", "2b", 0, 0, 0.5], ["Cl", "4e", 0, 0, 0.2603], ["Cl", "8g", 0, 0.5, 0.1195]], "relaxed_in": "r²SCAN+rVV10", "starting_structure": "a calculated one from the Alexandria database"}, "ground_state": {"method": "r²SCAN+rVV10", "program": "dft", "energy_above_hull_meV_per_atom": 18, "magnetic_order": "none"}, "notes_on_the_results": {"notes": ["By Löwdin's projections, Cl1's p orbital along the axis of Vzz holds 1.78 electrons, and the two across it 1.91 each on average; Cl2's p orbital along the axis of Vzz holds 1.86 electrons, and the two across it 1.93 each on average; Cl3's p orbital along the axis of Vzz holds 1.81 electrons, and the two across it 1.93 each on average. These counts move charge from anions to cations, so they compare only between sites with like neighbours, and to about 0.03 electron. In our tests an imbalance of under 0.2 electron followed the gradient poorly."]}, "run_times": {"this_property": ["r²SCAN+rVV10 single point with electric field gradients (12 atoms, 147 k-points): 18 s on 4 vCPUs (AMD EPYC).", "r²SCAN+rVV10 single point (12 atoms, 147 k-points): 21 s on 4 vCPUs (AMD EPYC).", "Together these used 2.6 vCPU-minutes."]}}